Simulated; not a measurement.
{"formula": "HfZr3As2P2", "space_group": "P3m1", "property": "optical response and colour of a metal", "method": {"name": "r²SCAN", "program": "dft", "known_error": "In our tests on 21 metals, its reflectance near 633 nm missed the measured one by 4 percentage points in the median, but by 19 to 28 in copper, TiN and AuAl₂, and in an earlier test by 38 in VN."}, "notes": ["The spectrum is that of independent particles, without local fields or spin–orbit coupling. The free electrons' damping isn't calculated, but taken as 0.1 eV. The transitions between bands are smeared by 0.1 eV, and their lifetimes, which would smooth peaks and dips, are left out.", "A reflectance is a flat surface's at normal incidence, and the colour is that of its mirror reflection in daylight. They and ε are means over polarisations. The film is free-standing and has that mean ε, and the sunlight is AM1.5G. The sphere is far smaller than the wavelength, and a value for a range is a mean over photon energy.", "The lowest plasmon is taken as the first energy at which ε₁ rises through zero with an ε₂ under 2, or under 5 if that zero is sharp. The strongest peak of energy loss can lie far higher. Over 8 eV ε₁ often grazes zero, so the plasmon can be many eV wide, and another zero could have counted. Its energy hasn't been tested against measurement."], "values": {"unscreened_plasma_energy_of_free_electrons_eV": 3.03, "least_unscreened_plasma_energy_over_polarisations_eV": 2.35, "polarisation_of_plasmon_and_onset": "across c", "lowest_plasmon_eV": 18.93, "interband_onset_eV": null, "reflectance_percent": {"450 nm": 43, "550 nm": 48, "633 nm": 48, "650 nm": 49}, "permittivity_at_633_nm": {"ε1": 3.5, "ε2": 17}, "interband_ε2": {"0.5 eV": 50, "0.75 eV": 40, "1 eV": 34, "1.25 eV": 28, "1.5 eV": 23, "2 eV": 17, "3 eV": 11, "5 eV": 9.3}, "colour_CIELAB": {"L*": 75, "a*": -1, "b*": 4, "C*": 5}, "sunlight_absorbed_by_an_opaque_piece_percent": 46, "daylight_through_a_10_nm_film_percent": 26, "width_of_hyperbolic_range_eV": 0.0, "absorption_of_a_small_sphere_in_water_um2_per_um3": {"400 to 700 nm": 15, "700 to 1350 nm": 5.7}, "mean_interband_ε2_from_800_to_2500_nm": 34}, "structure": {"cell": {"a": 3.747, "c": 12.681}, "sites": [["Hf", "1a", 0, 0, 0], ["Zr", "1a", 0, 0, 0.2749], ["Zr", "1b", "1/3", "2/3", 0.4994], ["Zr", "1b", "1/3", "2/3", 0.777], ["As", "1a", 0, 0, 0.6385], ["As", "1b", "1/3", "2/3", 0.1352], ["P", "1c", "2/3", "1/3", 0.3871], ["P", "1c", "2/3", "1/3", 0.8908]], "relaxed_in": "r²SCAN", "starting_structure": "a calculated one from the Open Quantum Materials Database"}, "ground_state": {"method": "r²SCAN", "program": "dft", "energy_above_hull_meV_per_atom": 0, "magnetic_order": "none"}, "notes_on_the_results": {"notes": ["The free electrons' plasma energy is 3.03 eV (3.3 across c and 2.3 along c). The plasmon is given for light polarised across c, where the crystal conducts best. That polarisation's ε₁ first rises through zero at 1.87 eV, but with an ε₂ of 13 that is too damped to count as a plasmon. The lowest zero that is sharp, or has little loss, is the plasmon at 18.93 eV.", "Up to 8 eV, the mean ε₂ of the transitions between bands has a local peak of 14 at 3.5 eV. For light polarised across c, the ε₂ of the transitions between bands is already over 1 at 0.3 eV, the lowest energy that is looked at, so no onset is given. A clear window, in which it stays under 1 just above the plasmon, is looked for only where the plasmon lies under 5 eV.", "At 633 nm, depending on the polarisation, it reflects 45% across c and 55% along c, a contrast of 10 points.", "The absorption of a small sphere of it in water has no strong, clear peak between 0.5 and 5 eV, but rises to 51 μm² per μm³ by 5 eV. The sphere's plasmon needs ε₁ near −3.5 and a small ε₂.", "From 0.38 eV to 1.87 eV, ε₁ is negative for one polarisation and positive for another, and that is the widest of several such stretches. But to count as hyperbolic it has to be larger in size than ε₂ in both, and no such range is 0.05 eV wide. Within that stretch it comes nearest at 1.52 eV, where ε is −7.2 + 20i across c and 13 + 28i along c."]}, "run_times": {"this_property": ["r²SCAN single point with independent-particle optics (8 atoms, 576 k-points, 118 bands, k·p interpolation between the k-points): 2.0 min on 4 vCPUs (AMD EPYC)."]}}